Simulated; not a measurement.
{"formula": "LuCuSeS", "space_group": "P3m1", "property": "electric field gradients and quadrupole couplings", "method": {"name": "r²SCAN", "program": "dft", "known_error": "In our tests on 74 crystals, 83 quadrupole couplings of various elements lay typically 10% from the measured ones, and within 25% four times in five, though small ones can be far off."}, "notes": ["The gradients are for atoms at rest. Vzz is the tensor's principal value of largest size. A coupling is the size of eQVzz/h, for the isotope's tabulated quadrupole moment Q (Stone, IAEA, INDC(NDS)-0833, 2021).", "Spin–orbit coupling is left out, which can move the gradients at and beside Lu. In our tests it moved some heavy elements' by next to nothing, and Bi's in Bi₂Se₃ by over half.", "The remaining notes are on the crystal's structure and ground state.", "r²SCAN puts Cu's and Ag's filled d levels too high, so such a compound's gap is typically 0.6 to 1.1 eV too narrow, and can close."], "values": {"sites": {"Lu": {"Vzz_1e21_V_per_m2": 5.86, "asymmetry": 0.0, "isotope": "175Lu", "quadrupole_coupling_size_MHz": 495, "highest_NQR_line_MHz": 106}, "Cu": {"Vzz_1e21_V_per_m2": -1.85, "asymmetry": 0.0, "Vzz_axis": "along c (towards a neighbouring S)", "isotope": "63Cu", "quadrupole_coupling_size_MHz": 9.83, "highest_NQR_line_MHz": 4.92}, "Se": {"Vzz_1e21_V_per_m2": -8.8, "asymmetry": 0.0}, "S": {"Vzz_1e21_V_per_m2": 3.01, "asymmetry": 0.0, "isotope": "33S", "quadrupole_coupling_size_MHz": 5.06, "highest_NQR_line_MHz": 2.53}}}, "structure": {"cell": {"a": 3.961, "c": 6.172}, "sites": [["Lu", "1a", 0, 0, 0], ["Cu", "1b", "1/3", "2/3", 0.4179], ["Se", "1c", "2/3", "1/3", 0.2802], ["S", "1b", "1/3", "2/3", 0.7857]], "relaxed_in": "r²SCAN", "starting_structure": "a calculated one, made by putting other elements into a structure from the Materials Project or the Crystallography Open Database and relaxing it with the learned potential PET-OMat"}, "ground_state": {"method": "r²SCAN", "program": "dft", "energy_above_hull_meV_per_atom": 8, "magnetic_order": "none"}, "notes_on_the_results": {"notes": ["By Löwdin's projections, Cu's d orbitals hold 9.81 electrons, and dxy + dx²−y² − (dxz + dyz)/2 − dz² is +0.02, with z along the axis of Vzz. These counts move charge from anions to cations, so they compare only between sites with like neighbours, and to about 0.03 electron. A positive imbalance makes Vzz more positive, but uneven p orbitals, which aren't counted, often outweigh it."]}, "run_times": {"this_property": ["r²SCAN single point with electric field gradients (4 atoms, 450 k-points): 23 s on 4 vCPUs (Intel Xeon).", "r²SCAN single point (4 atoms, 450 k-points): 16 s on 4 vCPUs (Intel Xeon).", "Together these used 2.6 vCPU-minutes."]}}